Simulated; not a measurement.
{"fragment": "CCC", "formula": "C3", "face": "CoSi₂(110)", "about": "Part of a network of reactions for the thermal atomic layer deposition of CoSi2 on itself. The slab was cut from the crystal at rev-vdW-DF2's lattice (a = 5.349 Å), and is 7.6 Å thick, with its lowest 60% of atoms held and Co and Si outermost. In rev-vdW-DF2 its surface energy is 16% above that of the lowest face that was tried, (111), at chemical potentials midway between those of the film's equilibria with its two neighbouring solids. In rev-vdW-DF2's tests of this slab with Cl, CO and an adatom, a finer k-mesh than the energies' moved an energy of adsorption by up to 0.03 eV (1.8%), a wider cell (where the site was the same) by 0.02 eV (1.3%), and more held layers by 0.03 eV (1.8%), where the percentages are of those energies' mean size.", "method": "Plane-wave PAW DFT. rev-vdW-DF2 made the structures and vibrations, from starts that learned potentials proposed, and r²SCAN+rVV10, optB88-vdW and RPBE are single points on those structures. optB88-vdW is close kin to rev-vdW-DF2, so their agreement shows little, and RPBE has no dispersion, so it binds large fragments too weakly. A star marks what is adsorbed. Each fragment is alone in its cell on a clean face, where a film that grows is crowded and rough. Energies are electronic, with no zero-point energy unless they say so. The slab is Co30Si60, with its lowest 54 atoms held, in a cell of 1.21 nm² by 22.5 Å, with a dipole correction. Its k-mesh is 2×2 shifted for structures and 3×3 shifted for energies, which are extrapolated from a Gaussian smearing of 0.2 eV. Each energy had a search for lower electronic states. rev-vdW-DF2's also tested for a magnet, and the other methods have spin only where it found one. Free molecules and solids were relaxed in rev-vdW-DF2 too, in cells and meshes of their own, and each method has one cutoff for them and the slab. Atoms count as bonded within 1.22 times the sum of their covalent radii plus 0.1 Å, and hollows of different stacking aren't told apart. Wavenumbers are with the slab held still, so by the reduced mass the stretch of a bond to one of its atoms is too low, by up to about half where that atom is much the lighter.", "search": "The learned potential PET-MAD relaxed 112 starts, which were made by docking it at random sites. It then tried 64 changes to the lowest. Another learned potential relaxed 144 more starts. DFT relaxed 5 of the proposed structures.", "known_errors": ["Against 9 binding energies of H, O and small molecules on Ru, Rh and Ir, derived from measurements, the mean absolute error was 0.33 eV (29% of the mean size) in rev-vdW-DF2, 0.49 (43%) in r²SCAN+rVV10, 0.33 (29%) in optB88-vdW and 0.29 (25%) in RPBE. In rev-vdW-DF2, all of them were too strong. RPBE's error is mostly that of NH₃ and two alkanes, which it binds too weakly or not at all. In rev-vdW-DF2, 7 differences between them of over 0.2 eV (0.61 on average) were 25% off, and 100% had the right sign. So rev-vdW-DF2 missed our pass mark (0.2 eV and 25%, with differences under 50% off and 85% right in sign). Trends between faces are barely tested. No measured case had a halogen, a precursor or a large ligand, or was on Mo or a compound.", "No measured case had B, Si, P, a bare cluster or a C–C scission, and the error in an energy of formation grows with each atom.", "A random 75 early fragments were searched again, about three times as hard and from another seed. In rev-vdW-DF2 that found a state over 0.1 eV lower (3% of a mean formation energy) in 6 of them, by at most 0.8 eV. The larger ones among them had had about 50 to 65 starts on PET-MAD, where later ones have 112."], "formation_energy_eV": {"reaction": "3 CH4(g) → CCC* + 6 H2(g)", "rev-vdW-DF2": 5.49, "r²SCAN+rVV10": 5.88, "optB88-vdW": 5.49, "RPBE": 6.38, "range": "0.89 eV, 15% of their mean size (0.39 eV without RPBE)", "signs": "agree"}, "formation_energy_per_atom_eV": {"rev-vdW-DF2": 1.83, "r²SCAN+rVV10": 1.96, "optB88-vdW": 1.83, "RPBE": 2.13}, "in_rev-vdW-DF2": {"bonded": "C to 1 Co and 1 Si (×2)", "bonds_to_the_slab_Å": {"C1–Co(s)": [1.9], "C1–Si(s)": [1.91], "C3–Co(s)": [1.9], "C3–Si(s)": [1.91]}, "own_bonds_Å": {"C1–C2": 1.31, "C2–C3": 1.31}, "bader_charge_e": -1.78, "bader_charges_e": {"C1": -0.73, "C2": -0.32, "C3": -0.73}, "work_function_eV": {"clean": 5.09, "with_it": 5.2}, "d_band_centre_of_the_bonded_atoms_when_clean_eV": -1.17, "largest_move_of_a_slab_atom_Å": 0.19, "wavenumbers_cm-1": "239 296 311 350 467 491 505 1244 1674", "poses_and_their_eV_above_it_on_the_structures_mesh": [["C to 1 Co and 1 Si (×2)", 0.0], ["C to 1 Co and 1 Si (×2)", 0.02], ["C to 2 Si; C to 1 Co; C to 1 Co and 2 Si", 0.16], ["C to 2 Si (×2)", 0.19], ["C to 1 Co and 1 Si (×2); C to 2 Si", 0.19]], "structure_Å": "C1 0.00 0.00 1.20; C2 0.99 0.83 1.42; C3 1.98 1.66 1.20; Co(s) -1.56 0.03 0.12; Si(s) 0.33 -1.48 0.05; Co(s) 3.53 1.64 0.12; Si(s) 1.64 3.15 0.05"}, "run_times": ["a search for a fragment's poses with the learned potential PET-MAD (93 atoms): 603 s on 16 vCPUs (Intel Xeon).", "relaxations with a learned potential, and not DFT (93 atoms): 24 s on one shared H100.", "rev-vdW-DF2 relaxation of a slab, 6 runs (90 to 93 atoms): 25 to 175 s each on 16 vCPUs (AMD EPYC, Intel Xeon).", "rev-vdW-DF2 single point on a slab, with a search for lower electronic states, 3 runs (90 to 93 atoms): 28 to 385 s each on 16 vCPUs (AMD EPYC, Intel Xeon).", "r²SCAN+rVV10 single point on a slab, with a search for lower electronic states, 2 runs (90 to 93 atoms): 126 to 234 s each on 16 vCPUs (AMD EPYC, Intel Xeon).", "optB88-vdW single point on a slab, with a search for lower electronic states, 2 runs (90 to 93 atoms): 46 to 53 s each on 16 vCPUs (Intel Xeon).", "RPBE single point on a slab, with a search for lower electronic states, 2 runs (90 to 93 atoms): 50 to 107 s each on 16 vCPUs (Intel Xeon).", "rev-vdW-DF2 force constants of an adsorbate by finite differences in the DFT code (93 atoms): 236 s on 16 vCPUs (AMD EPYC)."]}